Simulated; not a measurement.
{"formula": "Na2MnIn2O6", "space_group": "C2/m", "property": "refractive index and optical absorption", "method": {"name": "r²SCAN+U by independent particles, moved to HSE06's gap, without excitons, local fields, phonons or spin–orbit coupling", "program": "dft", "known_error": "We have no test on magnets, and in our tests on 54 other crystals with direct gaps over 1.2 eV, it missed the refractive index measured below the gap by 3% on average."}, "notes": ["In a magnet one shift for all transitions is crude, and those within an ion's own shell, which colour many such crystals, are missing.", "Spin–orbit coupling, which is left out, may change the gap and this spectrum.", "The onsets share the error of HSE06's gap. In our tests on 44 magnetic insulators of 3d metals, HSE06 missed the measured gap, mostly an edge of absorption, by 0.7 eV on average, and was usually too wide.", "The remaining notes are on the crystal's structure and ground state.", "In our tests on oxides, the gap in r²SCAN with a U missed measured ones by 0.5 eV on average, and was about as often too wide as too narrow.", "r²SCAN+U can choose the wrong magnetic order, or give one to a crystal that really has none."], "structure": {"cell": {"a": 5.448, "b": 9.307, "c": 5.754, "beta": 107.08}, "sites": [["Na", "4g", 0, 0.1609, 0], ["Mn", "2c", 0, 0, 0.5], ["In", "4h", 0, 0.3357, 0.5], ["O", "4i", 0.2338, 0, 0.3064], ["O", "8j", 0.2089, 0.1531, 0.6954]], "relaxed_in": "r²SCAN+U (U = 1.7 eV on Mn)", "starting_structure": "a calculated one from the Alexandria database"}, "values": {"refractive_index_at_long_wavelengths": 1.98, "electronic_permittivity": 3.91, "refractive_index_at_589_nm": 2.05, "refractive_index_at_589_nm_by_polarisation": {"nearly perpendicular to the ab plane": 1.91, "at 4° from a": 2.1, "along b": 2.13}, "birefringence_at_long_wavelengths": 0.193, "birefringence_at_589_nm": 0.227, "abbe_number": 18, "onset_of_direct_absorption_at_1_per_μm_eV": 3.89, "onset_above_band_gap_eV": 0.19, "onset_of_direct_absorption_at_10_per_μm_eV": 4.22, "direct_absorption_at_589_nm_per_μm": 0, "efficiency_of_an_ideal_solar_cell_0.5_μm_thick_by_direct_absorption_percent": 0.2}, "ground_state": {"method": "r²SCAN+U", "program": "dft", "energy_above_hull_meV_per_atom": 56, "magnetic_order": "antiferromagnetic"}, "notes_on_the_results": {"notes": ["Every transition is moved up by 1.15 eV, which makes the least direct gap 3.77 eV, as in HSE06. The band gap in HSE06 is 3.69 eV, and without phonons nothing is absorbed between the two.", "The transition across r²SCAN+U's least direct gap is forbidden or nearly so: its Kane energy 2|p|²/m is under 0.01 eV. The first transition at that point whose mean Kane energy is 1 eV or more lies 1.11 eV higher.", "Some polarisation reaches 1 per μm at 3.83 eV, and at 4.01 eV all of them do, a spread of 0.18 eV. The first polarisation lies at 47° from c and the last at 15° from c, 63° apart.", "Up to 11 eV, the mean ε₂, smoothed by 0.1 eV, has peaks of 4.0 at 4.7 eV, 4.8 at 6.1 eV, 2.8 at 7.8 eV and 2.3 at 9.7 eV."]}, "run_times": {"this_property": ["HSE06 single point with band energies (22 atoms, 32 k-points, bands at 5 k-points, spin-polarised): 53 s on 16 vCPUs (Intel Xeon).", "r²SCAN+U single point with independent-particle optics (22 atoms, 144 k-points, 36-point k-mesh for the optics, 167 bands, k·p interpolation between the k-points, spin-polarised): 98 s on 16 vCPUs (Intel Xeon).", "r²SCAN+U single point with independent-particle optics (22 atoms, 144 k-points, 1 k-point for the optics, 44 empty bands, spin-polarised): 39 s on 16 vCPUs (AMD EPYC).", "Together these used 51 vCPU-minutes."]}}